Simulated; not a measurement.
{"formula": "Zn3Se2S", "space_group": "Cc", "property": "point defect", "of": {"defect": "N on S's site"}, "method": {"name": "HSE06 supercell at one k-point, with the atoms held where r²SCAN left them after a search in PBEsol, and corrected for its size", "program": "VASP 6.6.1, with our DFT code for the band gap and the permittivities, and pydefect 0.10.1 for the correction"}, "notes": ["Charges from +1 to −1 were calculated, in a supercell of 48 atoms whose images lie 10.4 Å apart. There, at one mean-value k-point, away from Γ, VASP relaxed ten defect structures with PBEsol, and then, with r²SCAN, the best at each charge that the defect held. A relaxation stops, often at its first step in the second functional, once it is predicted to gain under 4 meV more in the first or 8 meV in the second, and that gain is counted. One that runs out of steps may have up to 50 meV left. The size correction (after Kumagai and Oba) uses a static permittivity of 9.2.", "Only the nearest neighbours are listed, so longer bonds may be left out.", "The remaining notes are on the crystal's structure and ground state.", "The gap in r²SCAN is typically 20 to 30% too narrow, by our tests."], "caution": "Some of these results are doubtful; see the notes after them.", "structure": {"cell": {"a": 6.825, "b": 11.823, "c": 6.822, "beta": 109.44}, "sites": [["Zn", "4a", 0, 0.0775, 0], ["Zn", "4a", 0.0034, 0.2432, 0.513], ["Zn", "4a", 0.0186, 0.4165, 0.0135], ["Se", "4a", 0.3817, 0.084, 0.1335], ["Se", "4a", 0.3826, 0.2521, 0.6334], ["S", "4a", 0.3823, 0.4187, 0.1342]], "relaxed_in": "r²SCAN", "starting_structure": "a calculated one from the Alexandria database"}, "values": {"host_band_gap_eV": 2.67, "stable_charges": [0, -1], "transition_levels": [{"charges": "0/-1", "above_valence_band_eV": 0.09, "below_conduction_band_eV": 2.59, "kind": "shallow acceptor"}]}, "ground_state": {"method": "r²SCAN", "program": "our DFT code", "energy_above_hull_meV_per_atom": 5, "magnetic_order": "none"}, "notes_on_the_results": {"notes": ["VASP then ran HSE06 on two of the defect's structures and on the perfect cell, with the atoms held. Those are the states that were stable in r²SCAN or might become so, and the hybrid hasn't tested any other charge. The valence-band top is the perfect cell's highest level, moved by r²SCAN's step from its k-point to the true top, and the gap of 2.7 eV is HSE06's by our DFT code.", "As the Fermi level rises through the gap, the defect's charge goes from 0 to −1. (0/−1) is shallow: no deeper state of its hole was found, and a hydrogen-like model with a calculated band mass of 0.54 free-electron masses binds it by roughly 0.086 eV. No positive state was found to be stable in the gap.", "Counting from the valence-band top, the study from r²SCAN's energies, in the same gap, has (0/−1) shallow, about 0.086 eV from the valence-band top by a hydrogen-like model.", "At a charge of −1, it has 4 Zn at 1.96 Å, where S had 4 Zn at 2.35 Å.", "In HSE06 some of the charge is in a band at a charge of 0, so that state is left out.", "These further numbers aren't settled. A state at a charge of 0 isn't counted, since some of the charge is in a band. If it is counted, then by HSE06's own states, at 0 and −1, (0/−1) lies 0.29 eV above the valence-band top. The energy of so spread a hole depends on the cell. At its one k-point, the perfect crystal's highest filled level lies 0.09 eV below the valence-band top, and the hole gains up to 0.13 eV by exchange with itself.", "A shallow level's depth isn't the hybrid's own, since the model takes its mass and permittivity from the study in r²SCAN. HSE06 often makes so wide a gap too narrow, by a few tenths of an eV or, in the widest, by over 2 eV, so levels may lie further from one edge or both than is given, and one just inside the true gap may be missed."], "on_the_method": {"known_error": "Only two deep acceptors' levels were checked, which were 0.06 and 0.13 eV deeper than measured."}}, "run_times": {"this_property": ["Our DFT code, r²SCAN single point (12 atoms, 36 k-points): 8 s on 4 vCPUs (AMD EPYC 9R45).", "Our DFT code, HSE06 single point with band energies (12 atoms, 36 k-points, bands at 1 k-point): 87 s on 16 vCPUs (AMD EPYC).", "Our DFT code, r²SCAN single point with band energies (12 atoms, 80 k-points, bands at 4 k-points): 19 s on 4 vCPUs (Intel Xeon).", "Our DFT code, r²SCAN DFPT Γ-point phonons, permittivity and Born charges with their ground state (12 atoms, 4×4×4 k-mesh, 6×6×6 k-mesh for the density and further k-points of its own for the field's response): 2.6 min on 16 vCPUs (AMD EPYC).", "pydefect, finite-size charge corrections, 10 runs: 2 to 3 s each on 4 vCPUs, summing to 21 s.", "Its runs, timed or not, include those on the perfect crystal, and the semilocal search for the defect's structures."]}}